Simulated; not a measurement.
{"formula": "LaPd2Cu", "space_group": "Pnma", "property": "relaxed structure and formation energy", "method": {"name": "r²SCAN", "program": "dft", "known_error": "On alloys and other crystals with few anions or none in our tests, it missed measured formation enthalpies by 0.05 eV per atom and volumes by 1.5% on average. Its competing phases and elements may have used any of our builds. Put on one zero, their energies agreed within 0.13 meV per atom in nine of ten, but about one magnetic run in fifty ended in another state."}, "notes": ["A learned potential took the relaxation's first steps, and DFT finished it. No distortion of lower symmetry was looked for, except any that an order of spins or orbitals brings, so the crystal may be unstable against one.", "The hull is built from a list of measured and predicted phases of these elements, in the same method. Most of those were relaxed by a learned potential and then loosely by DFT, which in a few left the potential's cell as it was.", "In our tests the cohesive energies of 22 transition metals missed by 0.4 eV per atom on average, and a compound carries its elements' errors in proportion.", "The states at the Fermi level are averaged over about 0.1 eV.", "The formation energy is relative to double hcp La, fcc Pd (ferromagnetic in r²SCAN, unlike the real metal; the moments lower that metal by about 10 meV per Pd atom) and fcc Cu.", "Our list of phases has no other structure of this formula, so none was compared."], "structure": {"cell": {"a": 7.51, "b": 7.199, "c": 5.533}, "sites": [["La", "4c", 0.0335, 0.25, 0.1282], ["Pd", "8d", 0.1737, 0.0499, 0.599], ["Cu", "4c", 0.3838, 0.25, 0.8554]], "relaxed_in": "r²SCAN", "before_relaxation": {"source": "a calculated one from the Alexandria database", "space_group": "Pnma", "cell": {"a": 7.547, "b": 7.287, "c": 5.573}, "sites": [["La", "4c", 0.032, 0.25, 0.1282], ["Pd", "8d", 0.1759, 0.0493, 0.5982], ["Cu", "4c", 0.3847, 0.25, 0.8573]]}}, "values": {"formation_energy_eV_per_atom": -0.643, "energy_above_hull_meV_per_atom": 21, "cohesive_energy_eV_per_atom": 4.65, "band_gap_eV": 0.0, "states_at_fermi_level_per_eV_per_atom": 0.33, "unenhanced_sommerfeld_coefficient_mJ_per_K2_per_mol_of_atoms": 0.77, "density_g_per_cm3": 9.22, "volume_Å3_per_atom": 18.7, "magnetic_order": "none", "dimensions_of_bonding": 3, "is_polar": false, "nearest_neighbours_Å": {"Pd–Cu": 2.57, "La–Cu": 2.9}, "neighbours": {"La": "3 Cu (1 at 2.90, 1 at 3.03 and 1 at 3.07 Å), 10 Pd at 3.06 to 3.43 Å and 4 La (2 at 3.90 and 2 at 3.99 Å) [2 more Cu at 3.86 Å]", "Pd": "3 Cu (1 at 2.57, 1 at 2.58 and 1 at 2.62 Å), 4 Pd (1 at 2.88, 1 at 2.92 and 2 at 3.08 Å) and 5 La at 3.06 to 3.43 Å", "Cu": "6 Pd (2 at 2.57, 2 at 2.58 and 2 at 2.62 Å) and 3 La (1 at 2.90, 1 at 3.03 and 1 at 3.07 Å)"}, "shortest_distances_of_other_pairs_Å": {"Cu–Cu": 3.93}, "lowest_mixture_of_other_formulas": [{"formula": "LaPd2Cu3", "space_group": "Cmmm", "share_of_atoms": 0.479, "formation_energy_eV_per_atom": -0.465, "structure_is_by_analogy": true}, {"formula": "La3Pd5", "space_group": "Fdd2", "share_of_atoms": 0.34, "formation_energy_eV_per_atom": -0.879, "structure_is_by_analogy": true}, {"formula": "La4Pd12Cu", "space_group": "Im-3m", "share_of_atoms": 0.181, "formation_energy_eV_per_atom": -0.788, "structure_is_by_analogy": true}], "energy_above_that_mixture_meV_per_atom": 21}, "notes_on_the_results": {"notes": ["The relaxed crystal is itself among the listed phases, one from Alexandria.", "No lower state came from starting with parallel or opposed spins."]}, "run_times": {"relaxation_and_ground_state": ["The learned potential PET-MAD, first guess at the structure, which DFT may not use (16 atoms): 14 s on 4 vCPUs (Intel Xeon).", "r²SCAN single point, 8 runs (16 atoms): from 12 s (128 k-points, light settings) to 93 s (300 k-points) on 4 vCPUs, summing to 6.1 min.", "r²SCAN single point, 2 runs (spin-polarised, light settings): 3 s (16 atoms, 120 k-points) and 4 s (32 atoms, 64 k-points) on one H100 GPU.", "r²SCAN single point, 2 runs (spin-polarised, light settings): 21 s (16 atoms, 120 k-points) and 33 s (32 atoms, 64 k-points) on 16 vCPUs (AMD EPYC).", "r²SCAN relaxation (16 atoms, 128 k-points, 4 steps): 21 s on 16 vCPUs (Intel Xeon 6975P-C).", "r²SCAN single point with band energies (16 atoms, 160 k-points, bands at 170 k-points): 59 s on 4 vCPUs (AMD EPYC 9R45).", "Together these used 49 vCPU-minutes and 7 s of an H100."]}}